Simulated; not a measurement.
{"formula": "SrCdP4O12", "space_group": "P2_1/c", "property": "band gap", "method": {"name": "HSE06, without phonons or spin–orbit coupling, but for the values that name the coupling", "program": "dft"}, "notes": ["HSE06's band edges were sought on its k-mesh, at points where the ground state's bands lie at or near their edges, and where its own levels pointed to a narrower gap. So a place that symmetry doesn't fix is usually taken from those bands, and is only rough.", "Coordinates of k are in the reciprocal axes of the conventional cell."], "structure": {"cell": {"a": 7.095, "b": 9.073, "c": 16.327, "beta": 114.82}, "sites": [["Sr", "4e", 0.1504, 0.1065, 0.1341], ["Cd", "4e", 0.3459, 0.742, 0.8456], ["P", "4e", 0.0899, 0.099, 0.3201], ["P", "4e", 0.2752, 0.7444, 0.5447], ["P", "4e", 0.3051, 0.1577, 0.9384], ["P", "4e", 0.3099, 0.5106, 0.1758], ["O", "4e", 0.01, 0.7068, 0.2552], ["O", "4e", 0.0738, 0.503, 0.1613], ["O", "4e", 0.1425, 0.646, 0.5711], ["O", "4e", 0.1757, 0.0383, 0.8809], ["O", "4e", 0.1968, 0.1822, 0.4142], ["O", "4e", 0.2019, 0.7307, 0.9455], ["O", "4e", 0.2412, 0.5012, 0.8062], ["O", "4e", 0.2975, 0.5952, 0.0881], ["O", "4e", 0.3637, 0.1453, 0.6663], ["O", "4e", 0.381, 0.1453, 0.0388], ["O", "4e", 0.4372, 0.5939, 0.2598], ["O", "4e", 0.4941, 0.1828, 0.9101]], "relaxed_in": "r²SCAN", "starting_structure": "a calculated one from the Materials Project"}, "values": {"band_gap_eV": 6.61, "gap_type": "indirect, but nearly direct", "valence_top_at": "near k = (0.13, 0.33, −0.13)", "conduction_bottom_at": "Γ", "least_direct_gap_eV": 6.63, "least_direct_gap_at": "Γ", "band_gap_with_spin_orbit_eV": 6.61}, "ground_state": {"method": "r²SCAN", "program": "dft", "energy_above_hull_meV_per_atom": 0, "band_gap_eV": 5.41, "magnetic_order": "none"}, "notes_on_the_results": {"notes": ["At their nearest, the two edges' k-points lie 0.26 Å⁻¹ apart.", "Spin–orbit coupling doesn't change the gap in r²SCAN on this structure, and so is taken not to change HSE06's."], "on_the_method": {"known_error": "In our tests on 19 crystals other than halides to which it gave over 6 eV, HSE06 missed the measured gap, mostly an edge of absorption, by 0.65 eV on average, and was usually too narrow."}}, "run_times": {"this_property": ["HSE06 single point with band energies (72 atoms, 6 k-points, bands at 7 k-points): 2.4 min on 32 vCPUs (Intel Xeon).", "r²SCAN+SOC single point with band energies (72 atoms, 12 k-points, with a search for the band edges over many further k-points): 72 s on 16 vCPUs (AMD EPYC).", "Together these used 94 vCPU-minutes.", "Of these, the runs added for a study of the band edges with spin–orbit coupling (methods run: r²SCAN+SOC) used 19 vCPU-minutes.", "A calculation may also rest on runs that weren't added for it."]}}